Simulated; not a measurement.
{"formula": "FeCu4ZnAl2", "space_group": "P4/mmm", "property": "magnetocrystalline anisotropy and orbital moments", "method": {"name": "r²SCAN with spin–orbit coupling, in the projected form, by second variation, summed by tetrahedra", "program": "dft", "known_error": "On 20 ferromagnetic metals in our tests, given their measured structures and orders, it had the measured easy direction for 16 and the anisotropy constant within a factor of two for 10, but another order can reverse its sign. r²SCAN has no unique form for spins that can tilt. On 60 random magnets with small cells, in the DFT code but with smearing, older PAW data and coarser k-meshes, the spin–orbit part in its multicollinear form, which we trust less, differed from the projected form's by a median of 21%, and had the other sign for 6. In the projected form, second variation came within 10% of self-consistent runs for 56 of the 58 of those that had both."}, "notes": ["The anisotropy is for 0 K, and includes the dipolar energy. We haven't tested the orbital moments against measurements.", "An element's sites are numbered as they come in the structure.", "The remaining notes are on the crystal's structure and ground state.", "r²SCAN puts the magnetic metals Cr, Fe and Co too low in energy beside many of their compounds, so one that has been made can seem unstable, most of all where that element is among its competing phases.", "r²SCAN can give a metal moments that are too large, or that the real one lacks, and can choose the wrong order."], "values": {"anisotropy_constant_MJ_per_m3": -0.59, "anisotropy_energy_meV_per_magnetic_atom": -0.37, "easy_plane_at_right_angles_to": "c", "direction_is_clear_of_the_k_point_error": true, "field_that_turns_it_out_of_the_plane_T": 4.6, "spin_magnetisation_T": 0.32, "orbital_moments_μB": {"spins along c": {"Fe": 0.036, "Al2": -0.003}, "spins along a": {"Fe": 0.051, "Al2": -0.001}}}, "structure": {"cell": {"a": 4.023, "c": 6.179}, "sites": [["Fe", "1a", 0, 0, 0], ["Cu", "4i", 0, 0.5, 0.2492], ["Zn", "1d", 0.5, 0.5, 0.5], ["Al", "1b", 0, 0, 0.5], ["Al", "1c", 0.5, 0.5, 0]], "relaxed_in": "r²SCAN", "starting_structure": "a calculated one from the Open Quantum Materials Database"}, "ground_state": {"method": "r²SCAN", "program": "dft", "energy_above_hull_meV_per_atom": 75, "magnetic_order": "ferromagnetic"}, "notes_on_the_results": {"notes": ["Spin–orbit coupling is added to the collinear state by second variation. In r²SCAN the spin moments within atomic spheres are Fe 2.85, Al2 −0.03 μB.", "The spins lie in the plane at right angles to c. Along c they cost 0.371 meV per magnetic atom more, so K = −0.59 MJ/m³, to within about 0.01 from the k-points and how they are summed.", "In meV per magnetic atom, the energy along a less that along c is made of −0.354 from spin–orbit coupling in second variation with smearing, −0.002 from removing the smearing and −0.015 from the dipolar fields between the atoms (without a sample's shape). Half the change in each element's spin–orbit energy is Fe −0.358, Cu +0.012, Zn −0.010, Al +0.004. That splits what two elements cause together equally between them, and would add up to the first part if second order were exact.", "Orbital moments are means over a site's atoms, projected on orthogonalised (Löwdin) atomic orbitals, in second variation, and positive where parallel to the atom's spin.", "As a magnet it has no easy axis, and so no magnetic hardness.", "The dipolar part is summed over the spin density of the run without spin–orbit coupling. It leaves out each atom's field on itself, taking an atom to be all the points that lie nearest to it. With touching spheres as the atoms, it would be −0.016 meV per magnetic atom, in place of −0.015.", "In its projected form, r²SCAN sees the spin density only along the direction that is being tested, so a tilt of the spins away from that direction has no exchange field.", "The finest k-mesh has 3,456 points. The directions' energies are summed on it by tetrahedra, which have no smearing but converge more slowly with the k-mesh. The density, the spin and orbital moments and the elements' shares have a Gaussian smearing of 0.1 eV. The PAW data and the cutoff, of 561 eV, are the defaults of the DFT code."]}, "run_times": {"this_property": ["r²SCAN single point (8 atoms, 432 k-points, spin-polarised): 16 s on 4 vCPUs (Intel Xeon).", "NumPy and SciPy, dipolar sum over the spin density: 4 s on 4 vCPUs (Intel Xeon).", "r²SCAN single point with force-theorem magnetic anisotropy, continued from the converged state (8 atoms, 432 k-points, 3,456-point k-mesh for the non-self-consistent bands, spin-polarised): 2.2 min on 4 vCPUs (Intel Xeon).", "Together these used 10 vCPU-minutes."]}}